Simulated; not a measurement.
{"formula": "MnSO3·3H2O", "space_group": "P2_1/c", "property": "magnetic ground state among collinear orders", "method": {"name": "r²SCAN+U+rVV10 (U = 1.7 eV on Mn)", "program": "dft", "known_error": "On oxides and halides with a U in our tests, it told rightly whether a magnet has a net moment or is an antiferromagnet in 158 of 184, missed measured ordered moments by 0.3 μB on average, and gave an order to 10 of 11 that really have none. Its competing phases and elements may have used one too. Put on one zero, their energies agreed within 0.13 meV per atom in nine of ten, but about one magnetic run in fifty ended in another state."}, "notes": ["The moments are spins alone, and a site's is that within a sphere whose radius is about 0.4 of its atom's shortest bond.", "In our tests on oxides of divalent Mn or Ni, the gap in r²SCAN with a U was mostly too narrow, by up to 1.8 eV."], "caution": "Some of these results are doubtful; see the notes after them.", "structure": {"cell": {"a": 6.638, "b": 8.74, "c": 10.384, "beta": 123.69}, "sites": [["Mn", "4e", 0.2168, 0.2402, 0.1415], ["H", "4e", 0.2202, 0.5224, 0.4784], ["H", "4e", 0.3083, 0.6852, 0.7685], ["H", "4e", 0.3199, 0.6751, 0.1006], ["H", "4e", 0.4739, 0.5419, 0.8532], ["H", "4e", 0.4836, 0.0049, 0.131], ["H", "4e", 0.471, 0.6757, 0.0242], ["S", "4e", 0.0003, 0.5701, 0.1736], ["O", "4e", 0.0437, 0.6399, 0.3228], ["O", "4e", 0.0575, 0.7044, 0.1], ["O", "4e", 0.2134, 0.0398, 0.7321], ["O", "4e", 0.3125, 0.0343, 0.0763], ["O", "4e", 0.4669, 0.6542, 0.8585], ["O", "4e", 0.4832, 0.6601, 0.1226]], "relaxed_in": "r²SCAN+U+rVV10 (U = 1.7 eV on Mn)", "starting_structure": "a calculated one from the Materials Project"}, "values": {"magnetic_order": "antiferromagnetic", "kind_of_order_is_decided_in_this_method": true, "net_moment_μB_per_formula_unit": 0.0, "site_moments_μB": {"Mn": [4.26, -4.26]}, "list_of_orders": [{"order": "spins opposed in all of the Mn–Mn pairs at 5.02 Å, none at 5.19 Å, none at 5.38 Å and all at 6.64 Å", "energy_meV_per_magnetic_atom": -2.3}, {"order": "the ground state's order (spins opposed in all of the Mn–Mn pairs at 5.02 Å, none at 5.19 Å, all at 5.38 Å and none at 6.64 Å)", "energy_meV_per_magnetic_atom": -2.2}, {"order": "spins opposed in none of the Mn–Mn pairs at 5.02 Å, half at 5.19 Å, half at 5.38 Å and none at 6.64 Å", "energy_meV_per_magnetic_atom": -2.0}, {"order": "spins opposed in none of the Mn–Mn pairs at 5.02 Å, half at 5.19 Å, half at 5.38 Å and all at 6.64 Å", "energy_meV_per_magnetic_atom": -2.0}, {"order": "parallel spins", "energy_meV_per_magnetic_atom": 0}]}, "ground_state": {"method": "r²SCAN+U+rVV10", "program": "dft", "energy_above_hull_meV_per_atom": 28}, "notes_on_the_results": {"notes": ["By their coarse meshes of k-points, the list's energies can be several meV off.", "Spins are opposed in all of the Mn–Mn pairs at 5.02 Å and in none at 5.19 Å. The spins form alternating (010) layers, 4.4 Å apart.", "This is the lowest state found from 13 collinear starts. The list's distances and energies, per Mn, are from rougher runs with fewer k-points, on the structure relaxed from parallel spins. With the full k-points, and relaxed only where that promised a gain, this state lies 2.2 meV per Mn below parallel spins. Relaxing this order promised next to no gain, so its structure is the one to which the parallel start relaxed. The list leaves out further states, from −2.0 up."]}}